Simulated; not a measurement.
{"formula": "C6H9N3S3", "space_group": "P6_3/m", "property": "electric field gradients and quadrupole couplings", "method": {"name": "r²SCAN+rVV10", "program": "dft", "known_error": "In our tests on 74 crystals, 83 quadrupole couplings of various elements lay typically 10% from the measured ones, and within 25% four times in five, though small ones can be far off."}, "notes": ["The gradients are for atoms at rest. Vzz is the tensor's principal value of largest size. A coupling is the size of eQVzz/h, for the isotope's tabulated quadrupole moment Q (Stone, IAEA, INDC(NDS)-0833, 2021). A site's number counts its element's sites in the structure's order.", "Our tests had no ²H, and no ¹⁴N in a molecule. Where water or a CH₃, NH₃ or NH₄ group turns, a measured coupling is an average, and can be far smaller.", "The remaining notes are on the crystal's structure and ground state.", "In a crystal of molecules, the gap in r²SCAN+rVV10 was typically 35 to 45% narrower than by G₀W₀ in our tests."], "caution": "Some of these results are doubtful; see the notes after them.", "values": {"sites": {"C1": {"Vzz_1e21_V_per_m2": 2.57, "asymmetry": 0.13}, "C2": {"Vzz_1e21_V_per_m2": 3.07, "asymmetry": 0.03}, "H1": {"Vzz_1e21_V_per_m2": 2.7, "asymmetry": 0.05, "isotope": "2H", "quadrupole_coupling_size_MHz": 0.186, "highest_NQR_line_MHz": 0.142}, "H2": {"Vzz_1e21_V_per_m2": 2.77, "asymmetry": 0.05, "isotope": "2H", "quadrupole_coupling_size_MHz": 0.191, "highest_NQR_line_MHz": 0.146}, "N": {"Vzz_1e21_V_per_m2": -7.79, "asymmetry": 0.29, "Vzz_axis": "at right angles to c", "isotope": "14N", "quadrupole_coupling_size_MHz": 3.85, "highest_NQR_line_MHz": 3.17}, "S": {"Vzz_1e21_V_per_m2": -20.3, "asymmetry": 0.92, "isotope": "33S", "quadrupole_coupling_size_MHz": 34.1, "highest_NQR_line_MHz": 19.3}}}, "structure": {"cell": {"a": 8.728, "c": 6.669}, "sites": [["C", "6h", 0.0462, 0.1659, 0.25], ["C", "6h", 0.4786, 0.0817, 0.25], ["H", "6h", 0.464, 0.4188, 0.25], ["H", "12i", 0.1577, 0.6682, 0.6159], ["N", "6h", 0.1767, 0.1263, 0.25], ["S", "6h", 0.1217, 0.392, 0.25]], "relaxed_in": "r²SCAN+rVV10", "starting_structure": "a measured one from the Crystallography Open Database"}, "ground_state": {"method": "r²SCAN+rVV10", "program": "dft", "energy_above_hull_meV_per_atom": 180, "magnetic_order": "none"}, "notes_on_the_results": {"notes": ["By Löwdin's projections, N's p orbital along the axis of Vzz holds 1.59 electrons, and the two across it 1.19 each on average. These counts move charge from anions to cations, so they compare only between sites with like neighbours, and to about 0.03 electron. In our tests such counts followed large changes of a gradient, but not always those of about 10%.", "Where the asymmetry is near 1, Vzz's sign and axis say little.", "The remaining notes are on the crystal's structure and ground state.", "Its volume ends 8% smaller than in the measured structure from which it began. The calculation leaves out thermal and zero-point expansion."]}, "run_times": {"this_property": ["r²SCAN+rVV10 single point with electric field gradients (42 atoms, 150 k-points): 11 s on 16 vCPUs (AMD EPYC).", "r²SCAN+rVV10 single point (42 atoms, 150 k-points): 16 s on 16 vCPUs (AMD EPYC).", "Together these used 7.2 vCPU-minutes."]}}